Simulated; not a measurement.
{"formula": "AuRuF6", "space_group": "C2/m", "property": "effective masses", "method": {"name": "r²SCAN+rVV10 without spin–orbit coupling or phonons, as the bare bands' conductivity masses, averaged over each edge's carriers at 300 K", "program": "The DFT code and BoltzTraP2 26.3.1"}, "notes": ["A carrier's mass is the harmonic mean over directions.", "The distance to the next band is the least at one k-point, among the states within 0.1 eV of the edge.", "Spin–orbit coupling on its heavy atoms can change the masses markedly.", "The moments are held in their order, which a real crystal may have lost at 300 K. Another order, even of nearly the same energy, can halve or double a heavy mass.", "Values are capped at 50 mₑ. A heavier mass is only rough, and the interpolation's noise can make it far too light.", "The remaining notes are on the crystal's structure and ground state.", "Without a U, the gap in r²SCAN+rVV10 of a compound with moments on an open d shell can be several times too narrow.", "With spin–orbit coupling a gap in r²SCAN+rVV10 is usually too narrow, so it needn't be nearer the real one than the gap without.", "The magnetic orders were compared without spin–orbit coupling, which is strong on Ru, and can change which is lowest.", "r²SCAN+rVV10 can choose the wrong magnetic order, or give one to a crystal that really has none."], "caution": "Some of these results are doubtful; see the notes after them.", "values": {"electron_mass_mₑ": 6.6, "electron_masses_by_direction_mₑ": {"along a": 2.5, "along b": 21, "normal to the ab plane": "over 50"}, "electron_density_of_states_mass_mₑ": 11, "effective_density_of_conduction_states_at_300_K_per_cm3": 9.2e+20, "distance_to_the_next_conduction_band_of_its_spin_eV": 0.04, "hole_mass_mₑ": 2.3, "hole_masses_by_direction_mₑ": {"at 8° from [10−1]": 1.2, "along b": 3.1, "at 20° from [101]": 7.8}, "hole_density_of_states_mass_mₑ": 4.0, "effective_density_of_valence_states_at_300_K_per_cm3": 2e+20, "distance_to_the_next_valence_band_of_its_spin_eV": 0.26}, "structure": {"cell": {"a": 5.824, "b": 7.724, "c": 4.793, "beta": 94.38}, "sites": [["Au", "2a", 0, 0, 0], ["Ru", "2d", 0, 0.5, 0.5], ["F", "4i", 0.2071, 0, 0.6509], ["F", "8j", 0.1121, 0.3322, 0.7558]], "relaxed_in": "r²SCAN+rVV10", "starting_structure": "a calculated one from the Alexandria database"}, "ground_state": {"method": "r²SCAN+rVV10", "program": "dft", "energy_above_hull_meV_per_atom": 57, "magnetic_order": "antiferromagnetic"}, "notes_on_the_results": {"notes": ["Electrons: 2.52 mₑ along a, 20.7 along b and 110 normal to the ab plane, with a harmonic mean of 6.61. Their density-of-states mass, with all bands and valleys, is 11.0 mₑ. At the edge's own wavevector, the next band of its spin lies 0.14 eV higher. Among the states within 0.1 eV of the edge, that vertical distance falls to about 0.04 eV.", "The gap of these bands, 0.51 eV, is well under HSE06's, 1.23, so their edges may be other states than the real ones, or have other shapes.", "The magnetic cell is twice as large as the crystal's primitive cell. That folds the bands, so the next band can be the same one, brought from another wavevector."], "on_the_method": {"known_error": "We have no test on magnets or on bands as narrow as its electrons', whose masses depend strongly on the functional, and whose real carriers often hop as small polarons."}}, "run_times": {"this_property": ["r²SCAN+rVV10 single point with band energies, 6 runs (16 atoms, 180 k-points, spin-polarised): from 14 s (bands at 1 k-point) to 50 s (bands at 320 k-points) on 16 vCPUs (AMD EPYC), summing to 3.3 min.", "BoltzTraP2, band interpolation and Boltzmann transport (16 atoms, 10 bands, 603 irreducible k-points): 11 s on 4 vCPUs (AMD EPYC).", "Together these used 53 vCPU-minutes."]}}